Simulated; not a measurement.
{"material": "amorphous GaLaO₃ on 4H-SiC", "family": "amorphous insulators on GaN and silicon carbide", "design": {"channel": "4H-SiC", "host": "La", "guest": "Ga", "share": 0.5, "nitrogen": 0}, "what": "one periodic stack of amorphous GaLaO₃ and 4H-SiC(0001), with two interfaces", "formula": "Ga19La19C120H24O69Si120", "method": "Quenched from the melt with the learned potential PET-MAD, and partly relaxed in r²SCAN with the channel's inner planes held. The barriers use this stack's line-up, HSE06 edges for the channel, and dielectric-dependent PBE0 edges for the vibrating glass. The channel is two mirrored halves, whose backs are capped with hydrogen and face each other across a gap.", "check_against_measurements": {"summary": "Barriers for holes were compared with 18 photoemission values from three groups, mostly of simple oxides on GaN. A change of insulator within one group's values was 0.63 eV off, against 1.03 eV for predicting no change, but among the metal oxides alone it was hardly better than predicting no change. Barriers for electrons failed the same check (1.6 eV off, no better than no change), and oxynitrides, the interface's own dipole and the other properties are unchecked.", "properties": {"barrier for holes": {"bar": "missed, with an error in a change of 0.63 eV, where 0.5 was allowed and predicting no change gives 1.03", "least_change_taken_as_resolved": "0.65 eV"}}, "failed": {"barrier for electrons": "an error in a change of 1.63 eV, against a bar of 0.50 and 1.60 for predicting no change"}}, "known_limit": "Against 12 measured cases on GaN and SiC, ten of this method's conduction edges were within about 0.8 eV, as often high as low. MgO's was about 3 eV too low, and that of an oxide of Al and Ti 1.5 eV too high. So a change in the barrier for electrons between insulators was no better than predicting none.", "caveats": ["By our own rule, a cell is partly crystallised if its cations' strongest Bragg peak is over half a perfect crystal's. Glassy ones have 0.15 to 0.4 of it, and some lie between.", "The hybrid's gaps of these glasses can miss those of real films by about 2 eV either way. Silica's is 9.9 eV against a measured 8.9 (Afanas'ev and Stesmans, 2000), and MgO's barriers on GaN are 2.3 eV for holes and 0.1 for electrons, against a measured 1.2 and 2.8 (Supardan and colleagues, 2019)."], "quench_ps": 13.8, "partly_crystallised": false, "strongest_bragg_peak_of_the_cations": 0.297, "barriers_ev": {"electrons": 0.216, "holes": 1.923}, "r2scan_gap_at_one_k_point_ev": 2.767, "largest_force_left_ev_angstrom": 0.271, "structure_from_learned_potential": {"lattice_angstrom": [[9.228, 5.328, 0.0], [-9.228, 5.328, 0.0], [0.0, 0.0, 45.737]], "sites_fractional": [["Si", 0.0003, 0.5005, 0.5974], ["Si", 0.169, 0.8336, 0.5974], ["Si", 0.9977, 0.0021, 0.6006], ["Si", 0.165, 0.3348, 0.5993], ["Si", 0.335, 0.668, 0.5996], ["Si", 0.331, 0.1636, 0.5995], ["Si", 0.4988, 0.4979, 0.5996], ["Si", 0.6674, 0.8342, 0.6008], ["Si", 0.5037, 0.003, 0.5993], ["Si", 0.6675, 0.3349, 0.6002], ["Si", 0.8351, 0.668, 0.5989], ["Si", 0.8336, 0.1697, 0.5993], ["C", 0.1685, 0.6666, 0.5849], ["C", 0.3352, 0.0009, 0.5852], ["C", 0.1653, 0.1672, 0.5861], ["C", 0.3338, 0.501, 0.586], ["C", 0.5011, 0.834, 0.586], ["C", 0.4989, 0.3318, 0.5862], ["C", 0.6661, 0.6661, 0.5866], ["C", 0.8324, 0.0006, 0.586], ["C", 0.6672, 0.1693, 0.5857], ["C", 0.833, 0.5009, 0.585], ["C", 0.0011, 0.836, 0.586], ["C", 0.0008, 0.3343, 0.585], ["Si", 0.1673, 0.6666, 0.5437], ["Si", 0.3339, 0.0006, 0.544], ["Si", 0.1661, 0.1666, 0.5445], ["Si", 0.3334, 0.5003, 0.5443], ["Si", 0.5003, 0.8334, 0.5445], ["Si", 0.4998, 0.333, 0.5445], ["Si", 0.6663, 0.6665, 0.5446], ["Si", 0.833, 0.9999, 0.5446], ["Si", 0.6666, 0.1671, 0.5443], ["Si", 0.8328, 0.4999, 0.5439], ["Si", 1.0, 0.834, 0.5443], ["Si", 0.0002, 0.3331, 0.5439], ["C", 0.1667, 0.5, 0.5305], ["C", 0.3333, 0.8333, 0.5305], ["C", 0.1667, 1.0, 0.5305], ["C", 0.3333, 0.3333, 0.5305], ["C", 0.5, 0.6667, 0.5305], ["C", 0.5, 0.1667, 0.5305], ["C", 0.6667, 0.5, 0.5305], ["C", 0.8333, 0.8333, 0.5305], ["C", 0.6667, 1.0, 0.5305], ["C", 0.8333, 0.3333, 0.5305], ["C", 0.0, 0.6667, 0.5305], ["C", 0.0, 0.1667, 0.5305], ["Si", 0.1667, 0.5, 0.4891], ["Si", 0.3333, 0.8333, 0.4891], ["Si", 0.1667, 1.0, 0.4891], ["Si", 0.3333, 0.3333, 0.4891], ["Si", 0.5, 0.6667, 0.4891], ["Si", 0.5, 0.1667, 0.4891], ["Si", 0.6667, 0.5, 0.4891], ["Si", 0.8333, 0.8333, 0.4891], ["Si", 0.6667, 1.0, 0.4891], ["Si", 0.8333, 0.3333, 0.4891], ["Si", 0.0, 0.6667, 0.4891], ["Si", 0.0, 0.1667, 0.4891], ["C", 0.1667, 0.6667, 0.4753], ["C", 0.3333, 0.0, 0.4753], ["C", 0.1667, 0.1667, 0.4753], ["C", 0.3333, 0.5, 0.4753], ["C", 0.5, 0.8333, 0.4753], ["C", 0.5, 0.3333, 0.4753], ["C", 0.6667, 0.6667, 0.4753], ["C", 0.8333, 0.0, 0.4753], ["C", 0.6667, 0.1667, 0.4753], ["C", 0.8333, 0.5, 0.4753], ["C", 0.0, 0.8333, 0.4753], ["C", 0.0, 0.3333, 0.4753], ["Si", 0.1667, 0.6667, 0.434], ["Si", 0.3333, 0.0, 0.434], ["Si", 0.1667, 0.1667, 0.434], ["Si", 0.3333, 0.5, 0.434], ["Si", 0.5, 0.8333, 0.434], ["Si", 0.5, 0.3333, 0.434], ["Si", 0.6667, 0.6667, 0.434], ["Si", 0.8333, 0.0, 0.434], ["Si", 0.6667, 0.1667, 0.434], ["Si", 0.8333, 0.5, 0.434], ["Si", 0.0, 0.8333, 0.434], ["Si", 0.0, 0.3333, 0.434], ["C", 1.0, 0.5, 0.4204], ["C", 0.1667, 0.8333, 0.4204], ["C", 0.0, 0.0, 0.4204], ["C", 0.1667, 0.3333, 0.4204], ["C", 0.3333, 0.6667, 0.4204], ["C", 0.3333, 0.1667, 0.4204], ["C", 0.5, 0.5, 0.4204], ["C", 0.6667, 0.8333, 0.4204], ["C", 0.5, 1.0, 0.4204], ["C", 0.6667, 0.3333, 0.4204], ["C", 0.8333, 0.6667, 0.4204], ["C", 0.8333, 0.1667, 0.4204], ["Si", 1.0, 0.5, 0.379], ["Si", 0.1667, 0.8333, 0.379], ["Si", 0.0, 0.0, 0.379], ["Si", 0.1667, 0.3333, 0.379], ["Si", 0.3333, 0.6667, 0.379], ["Si", 0.3333, 0.1667, 0.379], ["Si", 0.5, 0.5, 0.379], ["Si", 0.6667, 0.8333, 0.379], ["Si", 0.5, 1.0, 0.379], ["Si", 0.6667, 0.3333, 0.379], ["Si", 0.8333, 0.6667, 0.379], ["Si", 0.8333, 0.1667, 0.379], ["C", 0.1667, 0.6667, 0.3652], ["C", 0.3333, 0.0, 0.3652], ["C", 0.1667, 0.1667, 0.3652], ["C", 0.3333, 0.5, 0.3652], ["C", 0.5, 0.8333, 0.3652], ["C", 0.5, 0.3333, 0.3652], ["C", 0.6667, 0.6667, 0.3652], ["C", 0.8333, 0.0, 0.3652], ["C", 0.6667, 0.1667, 0.3652], ["C", 0.8333, 0.5, 0.3652], ["C", 0.0, 0.8333, 0.3652], ["C", 0.0, 0.3333, 0.3652], ["H", 0.1667, 0.6667, 0.3418], ["H", 0.3333, 0.0, 0.3418], ["H", 0.1667, 0.1667, 0.3418], ["H", 0.3333, 0.5, 0.3418], ["H", 0.5, 0.8333, 0.3418], ["H", 0.5, 0.3333, 0.3418], ["H", 0.6667, 0.6667, 0.3418], ["H", 0.8333, 0.0, 0.3418], ["H", 0.6667, 0.1667, 0.3418], ["H", 0.8333, 0.5, 0.3418], ["H", 0.0, 0.8333, 0.3418], ["H", 0.0, 0.3333, 0.3418], ["Si", 0.9988, 0.5003, 0.001], ["Si", 0.1678, 0.8326, 0.0002], ["Si", 0.9973, 0.0008, 0.0006], ["Si", 0.1679, 0.3384, 0.0002], ["Si", 0.3375, 0.6708, 0.0002], ["Si", 0.3286, 0.166, 0.9979], ["Si", 0.4976, 0.4988, 0.0008], ["Si", 0.6653, 0.8372, 0.0002], ["Si", 0.4999, 0.0031, 0.9992], ["Si", 0.6665, 0.3369, 0.0004], ["Si", 0.832, 0.6673, 0.0013], ["Si", 0.8352, 0.1737, 0.0005], ["C", 0.1677, 0.667, 0.0134], ["C", 0.3319, 0.0016, 0.0128], ["C", 0.1652, 0.1682, 0.0131], ["C", 0.3345, 0.5033, 0.0141], ["C", 0.5005, 0.8373, 0.0141], ["C", 0.4971, 0.331, 0.0132], ["C", 0.666, 0.6686, 0.0136], ["C", 0.8327, 0.0037, 0.0134], ["C", 0.6666, 0.1701, 0.0134], ["C", 0.8327, 0.5019, 0.0144], ["C", 0.0002, 0.834, 0.0136], ["C", 0.0013, 0.3365, 0.0145], ["Si", 0.1671, 0.6668, 0.0551], ["Si", 0.3331, 0.0006, 0.0546], ["Si", 0.1667, 0.167, 0.0548], ["Si", 0.3336, 0.5007, 0.0552], ["Si", 0.5, 0.8341, 0.0551], ["Si", 0.4991, 0.3322, 0.0549], ["Si", 0.6664, 0.667, 0.0551], ["Si", 0.8332, 0.0009, 0.0551], ["Si", 0.6664, 0.1672, 0.055], ["Si", 0.833, 0.5001, 0.0555], ["Si", 0.0002, 0.8335, 0.0552], ["Si", 0.0003, 0.3338, 0.0554], ["C", 0.1667, 0.5, 0.0687], ["C", 0.3333, 0.8333, 0.0687], ["C", 0.1667, 1.0, 0.0687], ["C", 0.3333, 0.3333, 0.0687], ["C", 0.5, 0.6667, 0.0687], ["C", 0.5, 0.1667, 0.0687], ["C", 0.6667, 0.5, 0.0687], ["C", 0.8333, 0.8333, 0.0687], ["C", 0.6667, 1.0, 0.0687], ["C", 0.8333, 0.3333, 0.0687], ["C", 0.0, 0.6667, 0.0687], ["C", 0.0, 0.1667, 0.0687], ["Si", 0.1667, 0.5, 0.1101], ["Si", 0.3333, 0.8333, 0.1101], ["Si", 0.1667, 1.0, 0.1101], ["Si", 0.3333, 0.3333, 0.1101], ["Si", 0.5, 0.6667, 0.1101], ["Si", 0.5, 0.1667, 0.1101], ["Si", 0.6667, 0.5, 0.1101], ["Si", 0.8333, 0.8333, 0.1101], ["Si", 0.6667, 1.0, 0.1101], ["Si", 0.8333, 0.3333, 0.1101], ["Si", 0.0, 0.6667, 0.1101], ["Si", 0.0, 0.1667, 0.1101], ["C", 0.1667, 0.6667, 0.1239], ["C", 0.3333, 0.0, 0.1239], ["C", 0.1667, 0.1667, 0.1239], ["C", 0.3333, 0.5, 0.1239], ["C", 0.5, 0.8333, 0.1239], ["C", 0.5, 0.3333, 0.1239], ["C", 0.6667, 0.6667, 0.1239], ["C", 0.8333, 0.0, 0.1239], ["C", 0.6667, 0.1667, 0.1239], ["C", 0.8333, 0.5, 0.1239], ["C", 0.0, 0.8333, 0.1239], ["C", 0.0, 0.3333, 0.1239], ["Si", 0.1667, 0.6667, 0.1652], ["Si", 0.3333, 0.0, 0.1652], ["Si", 0.1667, 0.1667, 0.1652], ["Si", 0.3333, 0.5, 0.1652], ["Si", 0.5, 0.8333, 0.1652], ["Si", 0.5, 0.3333, 0.1652], ["Si", 0.6667, 0.6667, 0.1652], ["Si", 0.8333, 0.0, 0.1652], ["Si", 0.6667, 0.1667, 0.1652], ["Si", 0.8333, 0.5, 0.1652], ["Si", 0.0, 0.8333, 0.1652], ["Si", 0.0, 0.3333, 0.1652], ["C", 1.0, 0.5, 0.1788], ["C", 0.1667, 0.8333, 0.1788], ["C", 0.0, 0.0, 0.1788], ["C", 0.1667, 0.3333, 0.1788], ["C", 0.3333, 0.6667, 0.1788], ["C", 0.3333, 0.1667, 0.1788], ["C", 0.5, 0.5, 0.1788], ["C", 0.6667, 0.8333, 0.1788], ["C", 0.5, 1.0, 0.1788], ["C", 0.6667, 0.3333, 0.1788], ["C", 0.8333, 0.6667, 0.1788], ["C", 0.8333, 0.1667, 0.1788], ["Si", 1.0, 0.5, 0.2202], ["Si", 0.1667, 0.8333, 0.2202], ["Si", 0.0, 0.0, 0.2202], ["Si", 0.1667, 0.3333, 0.2202], ["Si", 0.3333, 0.6667, 0.2202], ["Si", 0.3333, 0.1667, 0.2202], ["Si", 0.5, 0.5, 0.2202], ["Si", 0.6667, 0.8333, 0.2202], ["Si", 0.5, 1.0, 0.2202], ["Si", 0.6667, 0.3333, 0.2202], ["Si", 0.8333, 0.6667, 0.2202], ["Si", 0.8333, 0.1667, 0.2202], ["C", 0.1667, 0.6667, 0.234], ["C", 0.3333, 0.0, 0.234], ["C", 0.1667, 0.1667, 0.234], ["C", 0.3333, 0.5, 0.234], ["C", 0.5, 0.8333, 0.234], ["C", 0.5, 0.3333, 0.234], ["C", 0.6667, 0.6667, 0.234], ["C", 0.8333, 0.0, 0.234], ["C", 0.6667, 0.1667, 0.234], ["C", 0.8333, 0.5, 0.234], ["C", 0.0, 0.8333, 0.234], ["C", 0.0, 0.3333, 0.234], ["H", 0.1667, 0.6667, 0.2574], ["H", 0.3333, 0.0, 0.2574], ["H", 0.1667, 0.1667, 0.2574], ["H", 0.3333, 0.5, 0.2574], ["H", 0.5, 0.8333, 0.2574], ["H", 0.5, 0.3333, 0.2574], ["H", 0.6667, 0.6667, 0.2574], ["H", 0.8333, 0.0, 0.2574], ["H", 0.6667, 0.1667, 0.2574], ["H", 0.8333, 0.5, 0.2574], ["H", 0.0, 0.8333, 0.2574], ["H", 0.0, 0.3333, 0.2574], ["O", 0.0573, 0.1615, 0.9171], ["Ga", 0.6723, 0.1577, 0.8248], ["O", 0.3437, 0.607, 0.7053], ["Ga", 0.6025, 0.4083, 0.7596], ["O", 0.9935, 0.2813, 0.6987], ["O", 0.4982, 0.4916, 0.9653], ["O", 0.6875, 0.3061, 0.7477], ["Ga", 0.7357, 0.3501, 0.8846], ["O", 0.0657, 0.0314, 0.7072], ["O", 0.2431, 0.0584, 0.8638], ["La", 0.1367, 0.5111, 0.6745], ["O", 0.6547, 0.4444, 0.9075], ["O", 0.1202, 0.2289, 0.7488], ["O", 0.6625, 0.845, 0.9646], ["O", 0.1565, 0.8209, 0.9638], ["O", 0.9973, 0.5023, 0.6333], ["O", 0.9255, 0.4506, 0.9066], ["Ga", 0.8283, 0.9588, 0.8386], ["O", 0.4838, 0.4844, 0.6361], ["La", 0.8111, 0.0351, 0.6703], ["Ga", 0.3489, 0.85, 0.6515], ["Ga", 0.0539, 0.0269, 0.7484], ["O", 0.9904, 0.9988, 0.6367], ["O", 0.4288, 0.9765, 0.7369], ["O", 0.6778, 0.3494, 0.636], ["La", 0.0139, 0.5389, 0.8329], ["O", 0.2809, 0.8288, 0.8922], ["La", 0.3027, 0.1189, 0.8097], ["La", 0.2372, 0.7715, 0.7661], ["O", 0.5202, 0.1087, 0.7976], ["Ga", 0.222, 0.2462, 0.94], ["Ga", 0.1483, 0.8741, 0.8771], ["O", 0.8368, 0.1783, 0.6344], ["O", 0.8506, 0.3048, 0.8115], ["O", 0.5514, 0.8894, 0.9109], ["La", 0.4424, 0.768, 0.8654], ["Ga", 0.8377, 0.5009, 0.6514], ["O", 0.9999, 0.6009, 0.7577], ["O", 0.5317, 0.5982, 0.8653], ["O", 0.8408, 0.1922, 0.9648], ["O", 0.3018, 0.3299, 0.8313], ["O", 0.6682, 0.8312, 0.6364], ["La", 0.9592, 0.7934, 0.8017], ["O", 0.0038, 0.749, 0.8533], ["O", 0.16, 0.4803, 0.7875], ["O", 0.6805, 0.3579, 0.9638], ["La", 0.0359, 0.8589, 0.6689], ["O", 0.3331, 0.6747, 0.6363], ["O", 0.1811, 0.8327, 0.6333], ["La", 0.8083, 0.0281, 0.9256], ["La", 0.1564, 0.622, 0.9267], ["O", 0.1809, 0.775, 0.8118], ["Ga", 0.6573, 0.5166, 0.9445], ["O", 0.4978, 0.0081, 0.964], ["O", 0.3036, 0.3392, 0.6902], ["O", 0.8081, 0.7722, 0.6909], ["La", 0.5681, 0.6577, 0.6764], ["La", 0.7942, 0.6927, 0.8804], ["La", 0.3568, 0.4893, 0.7494], ["O", 0.3146, 0.1625, 0.9616], ["Ga", 0.5064, 0.736, 0.9382], ["O", 0.0111, 0.0387, 0.8222], ["La", 0.5775, 0.4928, 0.8237], ["O", 0.4594, 0.6092, 0.8017], ["O", 0.1631, 0.9728, 0.7709], ["O", 0.9857, 0.9845, 0.9644], ["O", 0.7763, 0.4865, 0.8534], ["La", 0.9306, 0.3281, 0.762], ["La", 0.8411, 0.6441, 0.7285], ["O", 0.4354, 0.331, 0.7802], ["O", 0.7101, 0.2006, 0.9155], ["O", 0.3215, 0.1605, 0.6356], ["O", 0.1722, 0.3431, 0.6357], ["Ga", 0.5806, 0.1088, 0.7581], ["O", 0.5948, 0.8819, 0.6932], ["O", 0.1747, 0.3495, 0.9649], ["O", 0.3466, 0.6811, 0.9643], ["O", 0.735, 0.5684, 0.7826], ["O", 0.5036, 0.001, 0.6352], ["O", 0.2749, 0.8073, 0.6883], ["O", 0.8442, 0.666, 0.6351], ["Ga", 0.3203, 0.3156, 0.6512], ["O", 0.6222, 0.6573, 0.9219], ["O", 0.5826, 0.5229, 0.7303], ["O", 0.8342, 0.6679, 0.964], ["Ga", 0.458, 0.5074, 0.9003], ["O", 0.6121, 0.1876, 0.8609], ["La", 0.4627, 0.0645, 0.9196], ["Ga", 0.2781, 0.4827, 0.8177], ["Ga", 0.1261, 0.2265, 0.7069], ["O", 0.4458, 0.7471, 0.7528], ["O", 0.9278, 0.5668, 0.6866], ["Ga", 0.0046, 0.8372, 0.9487], ["O", 0.222, 0.5459, 0.8506], ["O", 0.8763, 0.8688, 0.7583], ["O", 0.8571, 0.9661, 0.8778], ["O", 0.7545, 0.7641, 0.8272], ["O", 0.6691, 0.976, 0.8276], ["O", 0.3552, 0.6054, 0.9095], ["O", 0.3387, 0.3178, 0.9066], ["Ga", 0.4301, 0.825, 0.7139], ["Ga", 0.8327, 0.3427, 0.9426], ["O", 0.0163, 0.8175, 0.9101], ["La", 0.6568, 0.8447, 0.7789], ["La", 0.1293, 0.1912, 0.8696], ["O", 0.7371, 0.0794, 0.7625], ["O", 0.9887, 0.4936, 0.9651]]}, "structure_after_r2scan": {"lattice_angstrom": [[9.228, 5.328, 0.0], [-9.228, 5.328, 0.0], [0.0, 0.0, 45.737]], "sites_fractional": [["Si", 0.0005, 0.4993, 0.5969], ["Si", 0.1688, 0.8317, 0.5974], ["Si", 0.9964, 1.0, 0.601], ["Si", 0.164, 0.3325, 0.5993], ["Si", 0.333, 0.6642, 0.5993], ["Si", 0.33, 0.1613, 0.5994], ["Si", 0.4959, 0.4937, 0.5994], ["Si", 0.6656, 0.8311, 0.6001], ["Si", 0.502, 0.9997, 0.5994], ["Si", 0.6647, 0.3315, 0.5994], ["Si", 0.8323, 0.6644, 0.5985], ["Si", 0.8327, 0.1694, 0.5988], ["C", 0.1678, 0.6652, 0.5845], ["C", 0.3346, 0.9992, 0.5852], ["C", 0.164, 0.165, 0.5862], ["C", 0.3322, 0.4981, 0.5857], ["C", 0.4996, 0.8313, 0.5858], ["C", 0.4973, 0.3295, 0.5857], ["C", 0.664, 0.663, 0.5863], ["C", 0.8314, 0.9993, 0.5861], ["C", 0.6652, 0.1663, 0.5854], ["C", 0.832, 0.4984, 0.5848], ["C", 0.9997, 0.8337, 0.5863], ["C", 0.0005, 0.333, 0.5848], ["Si", 0.1672, 0.6664, 0.5437], ["Si", 0.334, 0.0003, 0.5441], ["Si", 0.1657, 0.1662, 0.5446], ["Si", 0.3331, 0.4998, 0.5443], ["Si", 0.5, 0.833, 0.5445], ["Si", 0.4995, 0.3325, 0.5444], ["Si", 0.6657, 0.6657, 0.5445], ["Si", 0.833, 0.9998, 0.5446], ["Si", 0.666, 0.1664, 0.5443], ["Si", 0.8327, 0.4995, 0.5439], ["Si", 0.9999, 0.8338, 0.5444], ["Si", 0.0004, 0.333, 0.5438], ["C", 0.1667, 0.5, 0.5305], ["C", 0.3333, 0.8333, 0.5305], ["C", 0.1667, 1.0, 0.5305], ["C", 0.3333, 0.3333, 0.5305], ["C", 0.5, 0.6667, 0.5305], ["C", 0.5, 0.1667, 0.5305], ["C", 0.6667, 0.5, 0.5305], ["C", 0.8333, 0.8333, 0.5305], ["C", 0.6667, 1.0, 0.5305], ["C", 0.8333, 0.3333, 0.5305], ["C", 0.0, 0.6667, 0.5305], ["C", 0.0, 0.1667, 0.5305], ["Si", 0.1667, 0.5, 0.4891], ["Si", 0.3333, 0.8333, 0.4891], ["Si", 0.1667, 1.0, 0.4891], ["Si", 0.3333, 0.3333, 0.4891], ["Si", 0.5, 0.6667, 0.4891], ["Si", 0.5, 0.1667, 0.4891], ["Si", 0.6667, 0.5, 0.4891], ["Si", 0.8333, 0.8333, 0.4891], ["Si", 0.6667, 1.0, 0.4891], ["Si", 0.8333, 0.3333, 0.4891], ["Si", 0.0, 0.6667, 0.4891], ["Si", 0.0, 0.1667, 0.4891], ["C", 0.1667, 0.6667, 0.4753], ["C", 0.3333, 0.0, 0.4753], ["C", 0.1667, 0.1667, 0.4753], ["C", 0.3333, 0.5, 0.4753], ["C", 0.5, 0.8333, 0.4753], ["C", 0.5, 0.3333, 0.4753], ["C", 0.6667, 0.6667, 0.4753], ["C", 0.8333, 0.0, 0.4753], ["C", 0.6667, 0.1667, 0.4753], ["C", 0.8333, 0.5, 0.4753], ["C", 0.0, 0.8333, 0.4753], ["C", 0.0, 0.3333, 0.4753], ["Si", 0.1667, 0.6667, 0.434], ["Si", 0.3333, 0.0, 0.434], ["Si", 0.1667, 0.1667, 0.434], ["Si", 0.3333, 0.5, 0.434], ["Si", 0.5, 0.8333, 0.434], ["Si", 0.5, 0.3333, 0.434], ["Si", 0.6667, 0.6667, 0.434], ["Si", 0.8333, 0.0, 0.434], ["Si", 0.6667, 0.1667, 0.434], ["Si", 0.8333, 0.5, 0.434], ["Si", 0.0, 0.8333, 0.434], ["Si", 0.0, 0.3333, 0.434], ["C", 1.0, 0.5, 0.4204], ["C", 0.1667, 0.8333, 0.4204], ["C", 0.0, 0.0, 0.4204], ["C", 0.1667, 0.3333, 0.4204], ["C", 0.3333, 0.6667, 0.4204], ["C", 0.3333, 0.1667, 0.4204], ["C", 0.5, 0.5, 0.4204], ["C", 0.6667, 0.8333, 0.4204], ["C", 0.5, 1.0, 0.4204], ["C", 0.6667, 0.3333, 0.4204], ["C", 0.8333, 0.6667, 0.4204], ["C", 0.8333, 0.1667, 0.4204], ["Si", 1.0, 0.5, 0.379], ["Si", 0.1667, 0.8333, 0.379], ["Si", 0.0, 0.0, 0.379], ["Si", 0.1667, 0.3333, 0.379], ["Si", 0.3333, 0.6667, 0.379], ["Si", 0.3333, 0.1667, 0.379], ["Si", 0.5, 0.5, 0.379], ["Si", 0.6667, 0.8333, 0.379], ["Si", 0.5, 1.0, 0.379], ["Si", 0.6667, 0.3333, 0.379], ["Si", 0.8333, 0.6667, 0.379], ["Si", 0.8333, 0.1667, 0.379], ["C", 0.1667, 0.6667, 0.3652], ["C", 0.3333, 0.0, 0.3652], ["C", 0.1667, 0.1667, 0.3652], ["C", 0.3333, 0.5, 0.3652], ["C", 0.5, 0.8333, 0.3652], ["C", 0.5, 0.3333, 0.3652], ["C", 0.6667, 0.6667, 0.3652], ["C", 0.8333, 0.0, 0.3652], ["C", 0.6667, 0.1667, 0.3652], ["C", 0.8333, 0.5, 0.3652], ["C", 0.0, 0.8333, 0.3652], ["C", 0.0, 0.3333, 0.3652], ["H", 0.1667, 0.6667, 0.3418], ["H", 0.3333, 0.0, 0.3418], ["H", 0.1667, 0.1667, 0.3418], ["H", 0.3333, 0.5, 0.3418], ["H", 0.5, 0.8333, 0.3418], ["H", 0.5, 0.3333, 0.3418], ["H", 0.6667, 0.6667, 0.3418], ["H", 0.8333, 0.0, 0.3418], ["H", 0.6667, 0.1667, 0.3418], ["H", 0.8333, 0.5, 0.3418], ["H", 0.0, 0.8333, 0.3418], ["H", 0.0, 0.3333, 0.3418], ["Si", 0.998, 0.4987, 0.0003], ["Si", 0.171, 0.8338, 0.9998], ["Si", 0.9991, 0.001, 0.0], ["Si", 0.1686, 0.3378, 1.0], ["Si", 0.3378, 0.6697, 0.9995], ["Si", 0.3287, 0.1648, 0.9984], ["Si", 0.499, 0.5, 0.0008], ["Si", 0.6658, 0.8356, 0.0004], ["Si", 0.5011, 0.0021, 0.9999], ["Si", 0.6673, 0.3368, 0.0011], ["Si", 0.836, 0.6686, 0.0018], ["Si", 0.8351, 0.1713, 0.0002], ["C", 0.1678, 0.6659, 0.0128], ["C", 0.3336, 0.0016, 0.0133], ["C", 0.1653, 0.1682, 0.0132], ["C", 0.3348, 0.5025, 0.0139], ["C", 0.5006, 0.8354, 0.0142], ["C", 0.4976, 0.3316, 0.0132], ["C", 0.6679, 0.6682, 0.0138], ["C", 0.8338, 0.0025, 0.0132], ["C", 0.668, 0.1699, 0.0136], ["C", 0.8342, 0.502, 0.0146], ["C", 0.003, 0.8356, 0.0136], ["C", 0.0017, 0.3354, 0.0141], ["Si", 0.1671, 0.6664, 0.0547], ["Si", 0.3332, 0.0004, 0.0547], ["Si", 0.1663, 0.1669, 0.0547], ["Si", 0.3335, 0.5006, 0.055], ["Si", 0.4998, 0.8335, 0.0551], ["Si", 0.499, 0.3322, 0.0548], ["Si", 0.6667, 0.6668, 0.0551], ["Si", 0.8334, 0.0007, 0.0549], ["Si", 0.6667, 0.1671, 0.055], ["Si", 0.8335, 0.5002, 0.0555], ["Si", 0.0008, 0.8339, 0.0551], ["Si", 0.0005, 0.3337, 0.0551], ["C", 0.1667, 0.5, 0.0687], ["C", 0.3333, 0.8333, 0.0687], ["C", 0.1667, 1.0, 0.0687], ["C", 0.3333, 0.3333, 0.0687], ["C", 0.5, 0.6667, 0.0687], ["C", 0.5, 0.1667, 0.0687], ["C", 0.6667, 0.5, 0.0687], ["C", 0.8333, 0.8333, 0.0687], ["C", 0.6667, 1.0, 0.0687], ["C", 0.8333, 0.3333, 0.0687], ["C", 0.0, 0.6667, 0.0687], ["C", 0.0, 0.1667, 0.0687], ["Si", 0.1667, 0.5, 0.1101], ["Si", 0.3333, 0.8333, 0.1101], ["Si", 0.1667, 1.0, 0.1101], ["Si", 0.3333, 0.3333, 0.1101], ["Si", 0.5, 0.6667, 0.1101], ["Si", 0.5, 0.1667, 0.1101], ["Si", 0.6667, 0.5, 0.1101], ["Si", 0.8333, 0.8333, 0.1101], ["Si", 0.6667, 1.0, 0.1101], ["Si", 0.8333, 0.3333, 0.1101], ["Si", 0.0, 0.6667, 0.1101], ["Si", 0.0, 0.1667, 0.1101], ["C", 0.1667, 0.6667, 0.1239], ["C", 0.3333, 0.0, 0.1239], ["C", 0.1667, 0.1667, 0.1239], ["C", 0.3333, 0.5, 0.1239], ["C", 0.5, 0.8333, 0.1239], ["C", 0.5, 0.3333, 0.1239], ["C", 0.6667, 0.6667, 0.1239], ["C", 0.8333, 0.0, 0.1239], ["C", 0.6667, 0.1667, 0.1239], ["C", 0.8333, 0.5, 0.1239], ["C", 0.0, 0.8333, 0.1239], ["C", 0.0, 0.3333, 0.1239], ["Si", 0.1667, 0.6667, 0.1652], ["Si", 0.3333, 0.0, 0.1652], ["Si", 0.1667, 0.1667, 0.1652], ["Si", 0.3333, 0.5, 0.1652], ["Si", 0.5, 0.8333, 0.1652], ["Si", 0.5, 0.3333, 0.1652], ["Si", 0.6667, 0.6667, 0.1652], ["Si", 0.8333, 0.0, 0.1652], ["Si", 0.6667, 0.1667, 0.1652], ["Si", 0.8333, 0.5, 0.1652], ["Si", 0.0, 0.8333, 0.1652], ["Si", 0.0, 0.3333, 0.1652], ["C", 1.0, 0.5, 0.1788], ["C", 0.1667, 0.8333, 0.1788], ["C", 0.0, 0.0, 0.1788], ["C", 0.1667, 0.3333, 0.1788], ["C", 0.3333, 0.6667, 0.1788], ["C", 0.3333, 0.1667, 0.1788], ["C", 0.5, 0.5, 0.1788], ["C", 0.6667, 0.8333, 0.1788], ["C", 0.5, 1.0, 0.1788], ["C", 0.6667, 0.3333, 0.1788], ["C", 0.8333, 0.6667, 0.1788], ["C", 0.8333, 0.1667, 0.1788], ["Si", 1.0, 0.5, 0.2202], ["Si", 0.1667, 0.8333, 0.2202], ["Si", 0.0, 0.0, 0.2202], ["Si", 0.1667, 0.3333, 0.2202], ["Si", 0.3333, 0.6667, 0.2202], ["Si", 0.3333, 0.1667, 0.2202], ["Si", 0.5, 0.5, 0.2202], ["Si", 0.6667, 0.8333, 0.2202], ["Si", 0.5, 1.0, 0.2202], ["Si", 0.6667, 0.3333, 0.2202], ["Si", 0.8333, 0.6667, 0.2202], ["Si", 0.8333, 0.1667, 0.2202], ["C", 0.1667, 0.6667, 0.234], ["C", 0.3333, 0.0, 0.234], ["C", 0.1667, 0.1667, 0.234], ["C", 0.3333, 0.5, 0.234], ["C", 0.5, 0.8333, 0.234], ["C", 0.5, 0.3333, 0.234], ["C", 0.6667, 0.6667, 0.234], ["C", 0.8333, 0.0, 0.234], ["C", 0.6667, 0.1667, 0.234], ["C", 0.8333, 0.5, 0.234], ["C", 0.0, 0.8333, 0.234], ["C", 0.0, 0.3333, 0.234], ["H", 0.1667, 0.6667, 0.2574], ["H", 0.3333, 0.0, 0.2574], ["H", 0.1667, 0.1667, 0.2574], ["H", 0.3333, 0.5, 0.2574], ["H", 0.5, 0.8333, 0.2574], ["H", 0.5, 0.3333, 0.2574], ["H", 0.6667, 0.6667, 0.2574], ["H", 0.8333, 0.0, 0.2574], ["H", 0.6667, 0.1667, 0.2574], ["H", 0.8333, 0.5, 0.2574], ["H", 0.0, 0.8333, 0.2574], ["H", 0.0, 0.3333, 0.2574], ["O", 0.048, 0.1825, 0.9159], ["Ga", 0.6676, 0.1238, 0.8263], ["O", 0.339, 0.5848, 0.7031], ["Ga", 0.611, 0.3717, 0.7609], ["O", 0.9843, 0.2434, 0.6981], ["O", 0.5048, 0.5031, 0.965], ["O", 0.6773, 0.2545, 0.7485], ["Ga", 0.7048, 0.3173, 0.8867], ["O", 0.0773, 0.9928, 0.7092], ["O", 0.2492, 0.0125, 0.8626], ["La", 0.123, 0.4908, 0.6752], ["O", 0.6338, 0.4254, 0.91], ["O", 0.1104, 0.1854, 0.7485], ["O", 0.6626, 0.839, 0.9648], ["O", 0.1659, 0.8276, 0.9635], ["O", 0.9982, 0.5019, 0.6328], ["O", 0.9044, 0.4241, 0.9056], ["Ga", 0.8272, 0.9342, 0.8389], ["O", 0.4779, 0.4758, 0.6359], ["La", 0.7936, 0.033, 0.6684], ["Ga", 0.347, 0.8391, 0.6514], ["Ga", 0.0552, 0.9869, 0.7502], ["O", 0.9868, 0.995, 0.6371], ["O", 0.4159, 0.9079, 0.7431], ["O", 0.6712, 0.3427, 0.6352], ["La", 0.982, 0.48, 0.8431], ["O", 0.2517, 0.755, 0.8934], ["La", 0.3056, 0.093, 0.8099], ["La", 0.2304, 0.6821, 0.7693], ["O", 0.5154, 0.0731, 0.799], ["Ga", 0.2054, 0.2238, 0.9405], ["Ga", 0.145, 0.8327, 0.8787], ["O", 0.8367, 0.1846, 0.6339], ["O", 0.8469, 0.2701, 0.8133], ["O", 0.5417, 0.8567, 0.9109], ["La", 0.4317, 0.7059, 0.8654], ["Ga", 0.8331, 0.4915, 0.6499], ["O", 0.0169, 0.5331, 0.7462], ["O", 0.5334, 0.5552, 0.8683], ["O", 0.8381, 0.1838, 0.9644], ["O", 0.3031, 0.2956, 0.8318], ["O", 0.6672, 0.8261, 0.6358], ["La", 0.9597, 0.7579, 0.8043], ["O", 0.9962, 0.7126, 0.8554], ["O", 0.175, 0.4305, 0.7842], ["O", 0.6815, 0.3606, 0.9647], ["La", 0.027, 0.8424, 0.6675], ["O", 0.3294, 0.6662, 0.6358], ["O", 0.1829, 0.8306, 0.6331], ["La", 0.7989, 0.0129, 0.9252], ["La", 0.1538, 0.5387, 0.9267], ["O", 0.1206, 0.666, 0.8111], ["Ga", 0.6694, 0.5228, 0.9466], ["O", 0.5007, 0.004, 0.9649], ["O", 0.2895, 0.3075, 0.6913], ["O", 0.803, 0.7449, 0.6923], ["La", 0.5765, 0.6524, 0.6743], ["La", 0.795, 0.6789, 0.8819], ["La", 0.3573, 0.4333, 0.7425], ["O", 0.3094, 0.1571, 0.9626], ["Ga", 0.5116, 0.7069, 0.939], ["O", 0.011, 0.0083, 0.8236], ["La", 0.5734, 0.4719, 0.8241], ["O", 0.445, 0.6095, 0.8152], ["O", 0.1619, 0.9339, 0.774], ["O", 0.9938, 0.9883, 0.9634], ["O", 0.7471, 0.4547, 0.8556], ["La", 0.9308, 0.2865, 0.7626], ["La", 0.8467, 0.6152, 0.728], ["O", 0.4406, 0.3093, 0.7803], ["O", 0.6816, 0.1795, 0.9175], ["O", 0.3209, 0.1567, 0.6353], ["O", 0.17, 0.3389, 0.6358], ["Ga", 0.5719, 0.0617, 0.7601], ["O", 0.5853, 0.8661, 0.6926], ["O", 0.1762, 0.3483, 0.9641], ["O", 0.3465, 0.6725, 0.9634], ["O", 0.7472, 0.5313, 0.7833], ["O", 0.5026, 0.9934, 0.6354], ["O", 0.269, 0.7872, 0.6877], ["O", 0.8349, 0.6568, 0.6348], ["Ga", 0.3143, 0.3071, 0.6515], ["O", 0.6549, 0.6662, 0.9227], ["O", 0.592, 0.4773, 0.7296], ["O", 0.8453, 0.6701, 0.9647], ["Ga", 0.4682, 0.4541, 0.9026], ["O", 0.6047, 0.1583, 0.8612], ["La", 0.4348, 0.0056, 0.9203], ["Ga", 0.2644, 0.4409, 0.8192], ["Ga", 0.1092, 0.1794, 0.7066], ["O", 0.4499, 0.6761, 0.7538], ["O", 0.9235, 0.5509, 0.6849], ["Ga", 0.0132, 0.8366, 0.9484], ["O", 0.1943, 0.4729, 0.8544], ["O", 0.8763, 0.83, 0.7597], ["O", 0.8547, 0.9471, 0.8783], ["O", 0.7518, 0.7361, 0.8284], ["O", 0.667, 0.9459, 0.828], ["O", 0.3714, 0.5572, 0.9124], ["O", 0.3256, 0.2658, 0.9072], ["Ga", 0.4165, 0.7889, 0.7127], ["Ga", 0.8154, 0.3255, 0.9431], ["O", 0.0275, 0.8428, 0.9092], ["La", 0.6528, 0.8078, 0.7797], ["La", 0.1299, 0.1487, 0.8711], ["O", 0.7311, 0.0358, 0.763], ["O", 0.9826, 0.4847, 0.9644]]}, "definitions": "The barrier for holes is the channel's valence edge less the insulator's, and that for electrons is the insulator's conduction edge less the channel's. By our own rule, the glass's valence edge passes over one filled level for every 20 anions, which in oxides usually puts it 0.2 to 0.7 eV under the highest, and with nitrogen can put it further. Its conduction edge passes over up to as many empty levels that are spread over fewer than ten atoms.", "run_times": ["r²SCAN and HSE06 on the channel's crystal (8 atoms): 8 s on 16 vCPUs (Intel Xeon).", "melt, quench and vibrations of the glass with PET-MAD, 6 runs (105 atoms): 1,977 to 2,139 s each on 4 vCPUs (AMD EPYC).", "r²SCAN relaxation of the glass in the DFT code, 6 runs (105 atoms): 121 to 1,697 s each on 16 vCPUs (AMD EPYC).", "levels of the glass in the DFT code, once with HSE06 and twice with dielectric-dependent PBE0, 6 runs (105 atoms): 342 to 593 s each on 16 vCPUs (AMD EPYC, Intel Xeon).", "melt and quench of the insulator on the channel with PET-MAD, 10 runs (275 atoms): 693 to 1,661 s each on 16 vCPUs (AMD EPYC, Intel Xeon).", "r²SCAN relaxation of the stack in the DFT code, 10 runs (371 atoms): 341 to 852 s each on 16 vCPUs (AMD EPYC, Intel Xeon)."]}